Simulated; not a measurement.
{"formula": "Tl3Nd2PmSe6", "space_group": "C2/m", "property": "electric field gradients and quadrupole couplings", "method": {"name": "r²SCAN+rVV10", "program": "our DFT code", "known_error": "In our tests on 74 crystals, 83 quadrupole couplings of various elements lay typically 10% from the measured ones, and within 25% four times in five, though small ones can be far off."}, "notes": ["The gradients are for atoms at rest. Vzz is the tensor's principal value of largest size. A site's number counts its element's sites in the structure's order.", "Spin–orbit coupling is left out, which can move the gradients at and beside Tl. In our tests it moved some heavy elements' by next to nothing, and Bi's in Bi₂Se₃ by over half.", "We haven't compared a gradient at Tl1 and Tl2 with measurement, so the known error doesn't cover it.", "The remaining notes are on the crystal's structure and ground state.", "Nd and Pm are calculated as trivalent, with their 4f electrons held in the core, so those moments and levels are left out. Their PAW files are pslibrary's, regenerated with an added f projector that was set by agreement with VASP.", "The gap in r²SCAN+rVV10 is typically 20 to 30% too narrow, by our tests.", "The ground state's values with spin–orbit coupling are our DFT code's without it, plus the changes that VASP finds in r²SCAN, since our DFT code can't add it with our PAW files that hold 4f electrons in the core."], "values": {"sites": {"Tl1": {"Vzz_1e21_V_per_m2": -4.96, "asymmetry": 0.09}, "Tl2": {"Vzz_1e21_V_per_m2": -4.93, "asymmetry": 0.04}, "Nd": {"Vzz_1e21_V_per_m2": null}, "Pm": {"Vzz_1e21_V_per_m2": null}, "Se1": {"Vzz_1e21_V_per_m2": 2.26, "asymmetry": 0.02, "Vzz_axis": "at 56° to its shortest bond (to Pm)"}, "Se2": {"Vzz_1e21_V_per_m2": 2.23, "asymmetry": 0.01, "Vzz_axis": "at 56° to its shortest bond (to Pm)"}}}, "structure": {"cell": {"a": 7.39, "b": 12.8, "c": 8.055, "beta": 107.81}, "sites": [["Tl", "2a", 0, 0, 0], ["Tl", "4g", 0, 0.333, 0], ["Nd", "4h", 0, 0.1666, 0.5], ["Pm", "2d", 0, 0.5, 0.5], ["Se", "4i", 0.2396, 0, 0.7134], ["Se", "8j", 0.2368, 0.3342, 0.7129]], "relaxed_in": "r²SCAN+rVV10", "starting_structure": "a calculated one from the Alexandria database"}, "ground_state": {"method": "r²SCAN+rVV10", "program": "our DFT code", "energy_above_hull_meV_per_atom": 0, "magnetic_order_without_4f_moments": "none"}, "notes_on_the_results": {"notes": ["In 10²¹ V/m², Vzz comes out as +1.93 (asymmetry 0.05) at Nd and +1.56 (asymmetry 0.10) at Pm. That isn't given as a value, since the 4f electrons are frozen as a round shell, which leaves out their own gradient.", "By Löwdin's projections, Se1's p orbital along the axis of Vzz holds 1.54 electrons, and the two across it 1.57 each on average; Se2's p orbital along the axis of Vzz holds 1.54 electrons, and the two across it 1.57 each on average. These counts move charge from anions to cations, so they compare only between sites with like neighbours, and to about 0.03 electron. In our tests an imbalance of under 0.2 electron followed the gradient poorly."]}, "run_times": {"this_property": ["Our DFT code, r²SCAN+rVV10 single point with electric field gradients (12 atoms, 5×5×5 k-mesh): 16 s on 16 vCPUs (Intel Xeon).", "Our DFT code, r²SCAN+rVV10 single point (12 atoms, 5×5×5 k-mesh): 9 s on 16 vCPUs (AMD EPYC).", "Together these used 6.7 vCPU-minutes."]}}